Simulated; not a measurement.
{"formula": "Cs2TeBr6", "space_group": "Fm-3m", "property": "an insulator's gap by GW with its levels iterated, and r²SCAN's screening held", "method": {"name": "evGW₀, starting from the crystal as relaxed in r²SCAN+rVV10", "program": "VASP 6.6.1; our DFT code", "as_run": ["evGW₀, by VASP on top of our DFT code's G₀W₀, on the structure that r²SCAN+rVV10 relaxed in our DFT code, without spin–orbit coupling or phonons. The levels in G are iterated, while the orbitals and the screening stay r²SCAN's."], "by_quantity": ["band gap, least direct gap: evGW₀"], "in_general": "The quasiparticle levels are put back into the Green's function until they reproduce themselves, while the orbitals and the screening stay r²SCAN's. That suits s and p semiconductors, and fails where r²SCAN's bands are poor. Spin–orbit coupling and phonons are left out. On nine simple solids it missed measured gaps, with phonons' effect removed, by 0.1 eV on average and 0.4 at worst. Our DFT code calculates the first step and VASP the further cycles. Our own scripts extrapolate the first step in plane waves and k-points, add the cycles' change, and interpolate onto denser bands."}, "notes": ["evGW₀, by VASP on top of our DFT code's G₀W₀, on the structure that r²SCAN+rVV10 relaxed in our DFT code, without spin–orbit coupling or phonons. The levels in G are iterated, while the orbitals and the screening stay r²SCAN's.", "Spin–orbit coupling on Te can narrow the gap by tenths of an eV or more where its p or d states form a band edge, above all a degenerate one."], "values": {"band_gap_by_evGW₀_in_eV": 3.53, "least_direct_gap_by_evGW₀_in_eV": 3.87}, "structure": {"cell": {"a": 10.866}, "sites": [["Cs", "8c", 0.25, 0.25, 0.25], ["Te", "4a", 0, 0, 0], ["Br", "24e", 0.2499, 0, 0]], "relaxed_in": "r²SCAN+rVV10", "starting_structure": "a measured one from the Crystallography Open Database"}, "notes_on_the_results": {"notes": ["Band gap by evGW₀: 3.53 eV, indirect, from W to L. The least direct gap is 3.87 eV, at L.", "Between the two edge states r²SCAN gives a gap of 2.12 eV, one step of GW from it gives 3.37 and evGW₀ gives 3.53.", "One step keeps only the share Z of the correction, 0.78 at the top and 0.79 at the bottom, and iterating the levels restores part of the rest.", "Convergence: the first step is our DFT code's, extrapolated in its k-mesh and basis, with a remainder that is fitted to higher cutoffs in small cells. What the cycles add to it is VASP's, on 8 k-points with the screening cut off at 100 eV. The numerical error is about ±0.09 eV, its largest part from the first step's extrapolations."], "on_the_method": {"caveats": ["The numerical error is about ±0.09 eV, its largest part from the first step's extrapolations."], "uncertainty_of_the_calculation": {"band gap": "0.09 eV"}}}, "run_times": {"this_calculation": ["Our DFT code, G₀W₀@r²SCAN quasiparticle energies with their ground state, 5 runs (9 atoms): from 38 s (1 k-point, 766 bands, 100 eV screening cutoff) to 4.0 min (2×2×2 k-mesh, 766 bands, 100 eV screening cutoff) on 4 vCPUs (Intel Xeon), summing to 12 min.", "Our DFT code, G₀W₀@r²SCAN quasiparticle energies with their ground state (9 atoms, 1 k-point, 3,122 bands, 260 eV screening cutoff): 2.4 min on 16 vCPUs (AMD EPYC).", "Our DFT code, r²SCAN+rVV10 single point with band energies (9 atoms, 3×3×3 k-mesh, bands at 1 k-point): 8 s on 4 vCPUs (Intel Xeon)."]}}